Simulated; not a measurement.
{"formula": "Zr3Sn2Se8", "space_group": "C2/m", "property": "point defect", "of": {"defect": "Al on Zr's site", "site": ["Zr", "2a", 0, 0, 0]}, "method": {"name": "r²SCAN+rVV10 supercell at one k-point, searched from several starting structures in PBEsol, corrected for its size, and set against HSE06's band edges", "program": "VASP 6.6.1, with our DFT code for the band edges and the permittivity, and pydefect 0.10.1 for the correction", "known_error": "Twenty-four acceptors' levels were 0.26 eV from measured ones on average, and mostly too deep; formation energies were 0.5 eV off for Schottky and Frenkel pairs, nearly all in halides, and a like calculation of neutral oxygen vacancies was 0.8 eV off."}, "notes": ["Only the nearest neighbours are listed, so longer bonds may be left out."], "caution": "Some of these results are doubtful; see the notes after them.", "values": {"host_band_gap_eV": 0.9, "stable_charges": [0, -1], "transition_levels": [{"charges": "0/-1", "above_valence_band_eV": 0.0, "below_conduction_band_eV": 0.9, "kind": "shallow acceptor"}], "formation_energy_with_fermi_level_at_valence_band_top_eV": {"0": 0.61, "-1": 0.61}, "formation_energy_with_fermi_level_in_mid_gap_eV": 0.16, "growth_for_these_energies": {"favours_the_defect": "most", "chemical_potentials_from_elements_at_0_K_eV": {"Al": -1.96, "Zr": -3.98}, "in_equilibrium_with": ["the phases into which the crystal would decompose, in its place", "solid ZrSe₂ from the Materials Project", "solid ZrSnSe₃ (structure by analogy)", "solid SnSe₂ from the Materials Project", "solid Al₄SnSe₇ (structure by analogy)"]}}, "structure": {"cell": {"a": 14.494, "b": 7.68, "c": 6.749, "beta": 107.25}, "sites": [["Zr", "2a", 0, 0, 0], ["Zr", "4h", 0, 0.2623, 0.5], ["Sn", "4i", 0.2513, 0, 0.8341], ["Se", "4i", 0.1093, 0, 0.3982], ["Se", "4i", 0.3835, 0, 0.5614], ["Se", "8j", 0.1119, 0.2426, 0.9013]], "relaxed_in": "r²SCAN+rVV10", "starting_structure": "a calculated one from the Alexandria database"}, "ground_state": {"method": "r²SCAN+rVV10", "program": "our DFT code", "energy_above_hull_meV_per_atom": 82, "magnetic_order": "none"}, "notes_on_the_results": {"notes": ["Charges from +1 to −1 were calculated, in a supercell of 52 atoms whose images lie 10.2 Å apart. There, at one mean-value k-point, away from Γ, VASP relaxed nine defect structures with PBEsol, and then, with r²SCAN+rVV10, the best at each charge that the defect held. A relaxation stops, often at its first step in the second functional, once it is predicted to gain under 4 meV more in the first or 8 meV in the second, and that gain is counted. One that runs out of steps may have up to 50 meV left. The size correction (after Kumagai and Oba) uses a static permittivity of 35 to 97 by axis. Of two sites it is on the one that is lowest at a charge of −1, by 0.18 eV in PBEsol. Its other charges were started only there, and on another site its levels may differ.", "Aligned by the mean electrostatic potential, HSE06's valence-band top lies 0.14 eV below r²SCAN+rVV10's, and its conduction-band bottom 0.17 eV above r²SCAN+rVV10's, whose gap is 0.59 eV with the supercell's settings. These values leave out spin–orbit coupling, which hardly changes the ground state's gap. Unless it is said below, a deep level stays put while those edges move, so its depth changes by that edge's shift.", "The level (0/−1) is shallow: no deeper state of its hole was found by a search that began in PBEsol, and a hydrogen-like model with a calculated band mass of 0.41 free-electron masses binds it by under 0.01 eV.", "At a charge of −1, it has 6 Se at 2.53 to 2.64 Å, where Zr had 6 Se at 2.68 Å.", "These energies put the crystal 82 meV per atom above its competing phases of other formulas, so it is taken as level with them, which narrows the chemical potentials' range or fixes them.", "With the Fermi level less than 0.29 eV below the conduction-band bottom its energy is below zero, so it would form until it had pushed the Fermi level back. No growth is in equilibrium with so unstable a crystal. Its own atoms' chemical potentials are on average 0.08 eV higher than those that are used, and one element's may be many times that, which would shift the formation energies, but not the levels.", "The remaining notes are on the crystal's structure and ground state.", "At its size, the gap in r²SCAN+rVV10 is typically 20 to 40% too narrow, by our tests, and can be under half the real one."]}, "run_times": {"this_property": ["Our DFT code, r²SCAN single point, 2 runs (13 atoms): 13 s (30 k-points) and 20 s (120 k-points) on 4 vCPUs (Intel Xeon).", "Our DFT code, r²SCAN single point with band energies, 2 runs (13 atoms, 72 k-points): 12 s (bands at 37 k-points) and 16 s (bands at 117 k-points) on 16 vCPUs (AMD EPYC).", "Our DFT code, r²SCAN single point with band energies, 2 runs (13 atoms): 17 s (60 k-points, bands at 4 k-points) and 19 s (72 k-points, bands at 17 k-points) on 4 vCPUs.", "Our DFT code, HSE06 single point with band energies (13 atoms, 48 k-points, bands at 3 k-points): 7.1 min on 16 vCPUs (Intel Xeon).", "Our DFT code, r²SCAN DFPT Γ-point phonons, permittivity and Born charges with their ground state (13 atoms, 72 k-points, 252-point k-mesh for the density and further k-points of its own for the field's response): 5.4 min on 16 vCPUs (Intel Xeon).", "pydefect, finite-size charge corrections, 8 runs: 2 s each on 4 vCPUs (AMD EPYC), summing to 16 s.", "Its runs, timed or not, include those on the perfect crystal, and any on an element, but not those behind its hull of competing phases."]}}